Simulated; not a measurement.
{"formula": "RbGdTeS", "space_group": "R3m", "property": "effective masses", "method": {"name": "r²SCAN+rVV10 without spin–orbit coupling or phonons, as the bare bands' conductivity masses, averaged over each edge's carriers at 300 K", "program": "The DFT code and BoltzTraP2 26.3.1", "known_error": "We have no test on magnets, whose masses depend strongly on the functional."}, "notes": ["A carrier's mass is the harmonic mean over directions.", "The distance to the next band is the least at one k-point, among the states within 0.1 eV of the edge.", "The masses are averaged over magnetic domains.", "Spin–orbit coupling on its heavy atoms can change the masses markedly.", "Spin–orbit coupling splits a degenerate valence top, and can make the holes' density-of-states mass lighter.", "The moments are held in their order, which a real crystal may have lost at 300 K. Another order, even of nearly the same energy, can halve or double a heavy mass.", "The magnetic cell is 4 times as large as the crystal's primitive cell. That folds the bands, so the next band can be the same one, brought from another wavevector.", "The remaining notes are on the crystal's structure and ground state.", "The gap in r²SCAN+rVV10 is typically 20 to 30% too narrow, by our tests.", "With spin–orbit coupling a gap in r²SCAN+rVV10 is usually too narrow, so it needn't be nearer the real one than the gap without.", "r²SCAN+rVV10 can choose the wrong magnetic order, or give one to a crystal that really has none."], "values": {"electron_mass_mₑ": 0.71, "electron_masses_by_direction_mₑ": {"in the ab plane": 0.67, "along c": 0.83}, "electron_density_of_states_mass_mₑ": 1.7, "effective_density_of_conduction_states_at_300_K_per_cm3": 5.5e+19, "distance_to_the_next_conduction_band_of_its_spin_eV": 0.0, "hole_mass_mₑ": 0.77, "hole_masses_by_direction_mₑ": {"in the ab plane": 0.54, "along c": 5.1}, "hole_density_of_states_mass_mₑ": 1.6, "effective_density_of_valence_states_at_300_K_per_cm3": 5.2e+19, "distance_to_the_next_valence_band_of_its_spin_eV": 0.0}, "structure": {"cell": {"a": 4.287, "c": 24.212}, "sites": [["Rb", "3a", 0, 0, 0], ["Gd", "3a", 0, 0, 0.4847], ["Te", "3a", 0, 0, 0.2278], ["S", "3a", 0, 0, 0.7616]], "relaxed_in": "r²SCAN+rVV10", "starting_structure": "a calculated one from the Open Quantum Materials Database"}, "ground_state": {"method": "r²SCAN+rVV10", "program": "dft", "energy_above_hull_meV_per_atom": 34, "magnetic_order": "antiferromagnetic"}, "notes_on_the_results": {"notes": ["Two bands of one spin meet at the conduction bottom, to within 5 meV.", "Two bands of one spin meet at the valence top, to within 5 meV."]}, "run_times": {"this_property": ["r²SCAN+rVV10 single point with band energies, 7 runs (16 atoms, 128 k-points, spin-polarised): from 59 s (bands at 1 k-point) to 4.9 min (bands at 320 k-points) on 16 vCPUs (Intel Xeon), summing to 21 min.", "BoltzTraP2, band interpolation and Boltzmann transport (16 atoms, 16 bands, 782 irreducible k-points): 34 s on 4 vCPUs (AMD EPYC).", "Together these used 5.7 vCPU-hours."]}}